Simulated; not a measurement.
{"formula": "CdP2O6", "space_group": "P2_12_12_1", "property": "effective masses", "method": {"name": "r²SCAN without spin–orbit coupling or phonons, as the bare bands' conductivity masses, averaged over each edge's carriers at 300 K", "program": "The DFT code and BoltzTraP2 26.3.1", "known_error": "We have no test on bands as narrow as its holes', whose masses depend strongly on the functional, and whose real carriers often hop as small polarons, while in our tests the electrons' masses of 12 semiconductors were 8% off HSE06's."}, "notes": ["A carrier's mass is the harmonic mean over directions.", "The distance to the next band is the least at one k-point, among the states within 0.1 eV of the edge.", "Coordinates of k are in the reciprocal axes of the conventional cell.", "The remaining notes are on the crystal's structure and ground state.", "The gap in r²SCAN is typically 20 to 30% too narrow, by our tests."], "values": {"electron_mass_mₑ": 0.54, "electron_masses_by_direction_mₑ": {"along c": 0.5, "along a": 0.55, "along b": 0.58}, "electron_density_of_states_mass_mₑ": 0.53, "effective_density_of_conduction_states_at_300_K_per_cm3": 9.8e+18, "conduction_bottom_at": "Γ", "distance_to_the_next_conduction_band_eV": 1.65, "hole_mass_mₑ": 7.3, "hole_masses_by_direction_mₑ": {"along c": 4.2, "along b": 9.6, "along a": 15}, "hole_density_of_states_mass_mₑ": 11, "effective_density_of_valence_states_at_300_K_per_cm3": 8.9e+20, "valence_top_at": "near k = (0.43, 0, 0)", "distance_to_the_next_valence_band_eV": 0.0}, "structure": {"cell": {"a": 7.387, "b": 7.466, "c": 8.51}, "sites": [["Cd", "4a", 0.0223, 0.1425, 0.2072], ["P", "4a", 0.1186, 0.5591, 0.6612], ["P", "4a", 0.1554, 0.163, 0.5955], ["O", "4a", 0.0062, 0.5586, 0.8209], ["O", "4a", 0.0409, 0.6849, 0.5436], ["O", "4a", 0.0817, 0.3627, 0.5991], ["O", "4a", 0.1637, 0.1015, 0.4309], ["O", "4a", 0.1736, 0.8533, 0.1892], ["O", "4a", 0.1856, 0.4209, 0.205]], "relaxed_in": "r²SCAN", "starting_structure": "a calculated one from the Materials Project"}, "ground_state": {"method": "r²SCAN", "program": "dft", "energy_above_hull_meV_per_atom": 19, "magnetic_order": "none"}, "notes_on_the_results": {"notes": ["The remaining notes are on the crystal's structure and ground state.", "The crystal lies 19 meV per atom above another structure of this formula, one from the Materials Project in space group Pbca."]}, "run_times": {"this_property": ["r²SCAN single point with band energies, 5 runs (36 atoms, 3×3×3 k-mesh): from 29 s (bands at 30 k-points) to 1.8 min (bands at 320 k-points) on 16 vCPUs, summing to 5.5 min.", "r²SCAN single point with band energies (36 atoms, 3×3×3 k-mesh, bands at 1 k-point): 33 s on 4 vCPUs (Intel Xeon).", "BoltzTraP2, band interpolation and Boltzmann transport (36 atoms, 10 bands, 343 irreducible k-points): 4 s on 4 vCPUs (AMD EPYC).", "Together these used 91 vCPU-minutes."]}}